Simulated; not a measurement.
{"series": "Permittivity and gap: perovskite SrTiO₃ with 4 M for Sr in 8 formula units, with its cations in a quasi-random order, stress-free", "what_changes": "M", "about": "These values are gathered from the members' own records, and the series may have further members that aren't given here. A pair of members is compared in the methods that have both. The methods disagree on it if two put it in opposite orders, each by more than any stated margin, and it's otherwise too close to tell if one is within that margin. Signs are counted likewise. A percentage is null where the mean size is within the margin. Agreement between methods doesn't show that they're right.", "quantities": [{"quantity": "1000 over the mean static permittivity", "methods_and_checks": ["DFT in VASP at 0 K, in small ordered cells, from structures that the learned potential PET-MAD proposed. Each functional has its own relaxations. A ferroelectric cell's permittivity is that of one frozen domain. So a dopant or strain that makes it more polar can lower it here, and yet raise it at room temperature, by bringing the Curie point nearer. No such permittivity has a check against measurements. Of the checks against measurements that bear on such cells, r²SCAN+rVV10 passed 2 and missed 3, as the members' records say. It missed the check of changes with doping and alloying. A doped cell is one arrangement in one shape of cell, either of which can decide the sign of a change. Undoped SrTiO₃ is slightly ferroelectric here in r²SCAN+rVV10 and PBEsol, but not in the LDA, so a change that undoes this can raise its permittivity. The real crystal isn't polar even when cold, because of its ions' quantum motion, which is left out here."], "members": [{"member": "Ba", "note": "As the cell repeats, its added Ba atoms form an endless network of sites under 4 Å apart. By formal charges, its ions' shifts give a polarisation in µC/cm² of 18.1 in r²SCAN+rVV10, 18.9 in PBEsol and 12.4 in the LDA. Its own record lists a doubt.", "r²SCAN+rVV10": 9.1, "PBEsol": 8.6, "LDA": 3.3}, {"member": "Ca", "note": "As the cell repeats, its added Ca atoms form an endless network of sites under 4 Å apart. Its own record lists a doubt."}, {"member": "Pb", "note": "As the cell repeats, its added Pb atoms form an endless network of sites under 4 Å apart. By formal charges, its ions' shifts give a polarisation in µC/cm² of 35.9 in r²SCAN+rVV10, 37.5 in PBEsol and 30.8 in the LDA. Its own record lists a doubt.", "r²SCAN+rVV10": 7.4, "PBEsol": 7.2, "LDA": 5.1}]}, {"quantity": "the permittivity between fields of ±1 MV/cm along the most polarisable axis", "methods_and_checks": ["DFT in VASP at 0 K, in small ordered cells, from structures that the learned potential PET-MAD proposed. Each functional has its own relaxations. Of the checks against measurements that bear on such cells, r²SCAN+rVV10 passed none and missed 1, as the members' records say. A doped cell is one arrangement in one shape of cell, either of which can decide the sign of a change."], "members": [{"member": "Ba", "note": "As the cell repeats, its added Ba atoms form an endless network of sites under 4 Å apart. The field switches it in every functional. Its own record lists a doubt.", "r²SCAN+rVV10": 260.0, "PBEsol": 266.0, "LDA": 239.0}, {"member": "Ca", "note": "As the cell repeats, its added Ca atoms form an endless network of sites under 4 Å apart. Its own record lists a doubt."}, {"member": "Pb", "note": "As the cell repeats, its added Pb atoms form an endless network of sites under 4 Å apart. Its own record lists a doubt.", "r²SCAN+rVV10": 165.0, "PBEsol": 169.0, "LDA": 247.0}]}, {"quantity": "the gap, in eV", "methods_and_checks": ["DFT in VASP at 0 K, in small ordered cells, from structures that the learned potential PET-MAD proposed. Each functional has its own relaxations, but for the hybrids and any G₀W₀, which are on the r²SCAN+rVV10 structures. Of the checks against measurements that bear on such cells, HSE06 passed 1 and missed none, as the members' records say. A doped cell is one arrangement in one shape of cell, either of which can decide the sign of a change."], "members": [{"member": "Ba", "note": "As the cell repeats, its added Ba atoms form an endless network of sites under 4 Å apart. Its own record lists a doubt.", "r²SCAN+rVV10": 2.49, "PBEsol": 2.1, "LDA": 1.92, "HSE06": 3.6, "dielectric-dependent hybrid": 3.56}, {"member": "Ca", "note": "As the cell repeats, its added Ca atoms form an endless network of sites under 4 Å apart. Its own record lists a doubt.", "r²SCAN+rVV10": 2.46, "PBEsol": 2.07, "LDA": 2.09, "HSE06": 3.61, "dielectric-dependent hybrid": 3.61}, {"member": "Pb", "note": "As the cell repeats, its added Pb atoms form an endless network of sites under 4 Å apart. Its own record lists a doubt.", "r²SCAN+rVV10": 2.21, "PBEsol": 1.86, "LDA": 1.71, "HSE06": 3.1, "dielectric-dependent hybrid": 3.05}], "agreement": {"margin": 0.02, "all methods": {"on_each_member's_sign": {"agree": 3, "disagree": 0}, "on_each_pair's_order": {"agree": 2, "disagree": 1}}, "PBEsol against r²SCAN+rVV10": {"on_each_member's_sign": {"agree": 3, "disagree": 0}, "on_each_pair's_order": {"agree": 3, "disagree": 0}, "mean_difference": -0.377, "mean_absolute_difference_as_percent_of_the_mean_size": 15.8, "mean_absolute_difference_in_changes_between_members_as_percent_of_their_mean_size": 14.3}, "LDA against r²SCAN+rVV10": {"on_each_member's_sign": {"agree": 3, "disagree": 0}, "on_each_pair's_order": {"agree": 2, "disagree": 1}, "mean_difference": -0.48, "mean_absolute_difference_as_percent_of_the_mean_size": 20.1, "mean_absolute_difference_in_changes_between_members_as_percent_of_their_mean_size": 71.4}, "HSE06 against r²SCAN+rVV10": {"on_each_member's_sign": {"agree": 3, "disagree": 0}, "on_each_pair's_order": {"agree": 2, "disagree": 0, "too_close_to_tell": 1}, "mean_difference": 1.05, "mean_absolute_difference_as_percent_of_the_mean_size": 44.0, "mean_absolute_difference_in_changes_between_members_as_percent_of_their_mean_size": 92.9}, "dielectric-dependent hybrid against r²SCAN+rVV10": {"on_each_member's_sign": {"agree": 3, "disagree": 0}, "on_each_pair's_order": {"agree": 2, "disagree": 1}, "mean_difference": 1.02, "mean_absolute_difference_as_percent_of_the_mean_size": 42.7, "mean_absolute_difference_in_changes_between_members_as_percent_of_their_mean_size": 110.7}}}]}